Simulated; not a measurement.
{"formula": "Y3AgIn2", "space_group": "P-3m1", "property": "Bader charges", "method": {"name": "r²SCAN, with Bader's analysis of the density", "program": "our DFT code", "known_error": "In our tests on over 100 crystals, our DFT code's and VASP's mean charges of an element differed by 0.01 e in the median, and by about 0.3 e at most, in perchlorates, where our DFT code's match a calculation with all the electrons."}, "notes": ["Sites are numbered by element in the order of the structure's list, and are given only where an element's atoms differ by 0.05 e or more.", "A Bader charge is not an oxidation state: in a salt it's usually smaller, and in an alloy it also counts how the atoms share the space.", "Our own script averages the atoms' charges, and gives any maximum of the density on a bond between two like atoms of a non-metal or metalloid to those atoms.", "Electrons between the atoms, as in an electride, count as an atom's unless the density has a maximum there."], "structure": {"cell": {"a": 5.263, "c": 12.913}, "sites": [["Y", "2c", 0, 0, 0.2462], ["Y", "2d", "1/3", "2/3", 0.0823], ["Y", "2d", "1/3", "2/3", 0.5867], ["Ag", "2d", "1/3", "2/3", 0.8287], ["In", "1a", 0, 0, 0], ["In", "1b", 0, 0, 0.5], ["In", "2d", "1/3", "2/3", 0.3279]], "relaxed_in": "r²SCAN", "starting_structure": "a calculated one from the Alexandria database"}, "values": {"mean_charges_e": {"Y": 1.51, "Ag": -1.36, "In": -1.58}, "charges_of_unlike_sites_e": {"Y1": 1.52, "Y2": 1.55, "Y3": 1.47, "In1": -1.8, "In2": -1.46, "In3": -1.54}, "mean_basin_volumes_Å3": {"Y": 18.0, "Ag": 30.2, "In": 35.3}}, "ground_state": {"method": "r²SCAN", "program": "our DFT code", "energy_above_hull_meV_per_atom": 13, "magnetic_order": "none"}, "run_times": {"this_property": ["Our DFT code, r²SCAN single point with Bader charges (12 atoms, 400 k-points): 14 s on 16 vCPUs (Intel Xeon)."]}}